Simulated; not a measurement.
{"formula": "Zn5Te4S", "space_group": "Imm2", "property": "infrared spectrum", "method": {"name": "r²SCAN+rVV10, from the harmonic vibrations at Γ and the Born charges, with the response to a field in r²SCAN", "program": "dft", "known_error": "In our tests of r²SCAN on 200 measured infrared and Raman lines of 41 crystals, half of the frequencies were within 1.6% and nine in ten within 7%, soft ones worst, but no intensity was compared with a measurement."}, "notes": ["By symmetry, the optical modes are 4A2, seen in Raman spectra alone; and 9A1 + 5B1 + 9B2, seen in both Raman and infrared spectra.", "Only a few kinds of bond are examined in naming a mode's motion, so it may also stretch others.", "The lines are at their harmonic, transverse frequencies. Stability away from Γ wasn't calculated. Intensities are areas, averaged over directions and for a mole of the formula as it's written. A relative one has the largest as 100, and is null where symmetry forbids the line. Brackets give the direction of the field that is absorbed. Only the main shares of the kinetic energy are given.", "The values leave out spin–orbit coupling.", "The remaining notes are on the crystal's structure and ground state.", "The gap in r²SCAN+rVV10 is typically 20 to 30% too narrow, by our tests.", "With spin–orbit coupling a gap in r²SCAN+rVV10 is usually too narrow, so it needn't be nearer the real one than the gap without."], "caution": "Some of these results are doubtful; see the notes after them.", "structure": {"cell": {"a": 4.204, "b": 21.059, "c": 5.909}, "sites": [["Zn", "2a", 0, 0, 0], ["Zn", "4d", 0, 0.2007, 0.0522], ["Zn", "4d", 0, 0.4113, 0.0535], ["Te", "4d", 0, 0.0953, 0.2894], ["Te", "4d", 0, 0.3048, 0.2916], ["S", "2b", 0, 0.5, 0.2928]], "relaxed_in": "r²SCAN+rVV10", "starting_structure": "a calculated one, made by putting other elements into a structure from the Materials Project or the Crystallography Open Database and relaxing it with the learned potential PET-OMat"}, "values": {"infrared_active_lines": 23, "strongest_line_cm-1": 180, "its_intensity_km_per_mol": 311, "total_intensity_km_per_mol": 1850, "highest_polar_longitudinal_frequency_cm-1": 313, "lines": [{"frequency_cm-1": 44, "symmetry": "A2", "relative_intensity": null, "raman_active": true, "kinetic_energy": "Te 63%, Zn 37%"}, {"frequency_cm-1": 48, "symmetry": "B1 (∥ a)", "relative_intensity": 0, "raman_active": true, "kinetic_energy": "Te 54%, Zn 43%"}, {"frequency_cm-1": 55, "symmetry": "A2", "relative_intensity": null, "raman_active": true, "kinetic_energy": "Te 56%, Zn 44%"}, {"frequency_cm-1": 65, "symmetry": "B2 (∥ b)", "relative_intensity": 0, "raman_active": true, "kinetic_energy": "Te 53%, Zn 47%"}, {"frequency_cm-1": 68, "symmetry": "A1 (∥ c)", "relative_intensity": 0, "raman_active": true, "kinetic_energy": "Zn 49%, Te 47%"}, {"frequency_cm-1": 68, "symmetry": "B1 (∥ a)", "relative_intensity": 0, "raman_active": true, "kinetic_energy": "Zn 78%"}, {"frequency_cm-1": 76, "symmetry": "A1 (∥ c)", "relative_intensity": 0, "raman_active": true, "kinetic_energy": "Zn 53%, Te 46%"}, {"frequency_cm-1": 84, "symmetry": "B2 (∥ b)", "relative_intensity": 0, "raman_active": true, "kinetic_energy": "Zn 50%, Te 48%"}, {"frequency_cm-1": 106, "symmetry": "A1 (∥ c)", "relative_intensity": 0, "raman_active": true, "kinetic_energy": "Te 66%, Zn 32%"}, {"frequency_cm-1": 118, "symmetry": "B2 (∥ b)", "relative_intensity": 0, "raman_active": true, "kinetic_energy": "Zn 54%, Te 37%"}, {"frequency_cm-1": 147, "symmetry": "B2 (∥ b)", "relative_intensity": 4, "raman_active": true, "kinetic_energy": "Te 82%"}, {"frequency_cm-1": 162, "symmetry": "A1 (∥ c)", "relative_intensity": 2, "raman_active": true, "kinetic_energy": "Te 61%, Zn 33%"}, {"frequency_cm-1": 169, "symmetry": "B2 (∥ b)", "relative_intensity": 1, "raman_active": true, "kinetic_energy": "Zn 91%"}, {"frequency_cm-1": 175, "symmetry": "B2 (∥ b)", "relative_intensity": 26, "raman_active": true, "kinetic_energy": "Zn 58%, Te 42%"}, {"frequency_cm-1": 176, "symmetry": "A1 (∥ c)", "relative_intensity": 0, "raman_active": true, "kinetic_energy": "Zn 93%"}, {"frequency_cm-1": 180, "symmetry": "A1 (∥ c)", "relative_intensity": 100, "raman_active": true, "kinetic_energy": "Zn 62%, Te 38%"}, {"frequency_cm-1": 181, "symmetry": "A2", "relative_intensity": null, "raman_active": true, "kinetic_energy": "Zn 61%, Te 39%"}, {"frequency_cm-1": 182, "symmetry": "B1 (∥ a)", "relative_intensity": 32, "raman_active": true, "kinetic_energy": "Zn 60%, Te 40%"}, {"frequency_cm-1": 183, "symmetry": "B2 (∥ b)", "relative_intensity": 50, "raman_active": true, "kinetic_energy": "Zn 58%, Te 42%"}, {"frequency_cm-1": 187, "symmetry": "B1 (∥ a)", "relative_intensity": 78, "raman_active": true, "kinetic_energy": "Zn 65%, Te 35%"}, {"frequency_cm-1": 187, "symmetry": "A2", "relative_intensity": null, "raman_active": true, "kinetic_energy": "Zn 59%, Te 41%"}, {"frequency_cm-1": 195, "symmetry": "A1 (∥ c)", "relative_intensity": 7, "raman_active": true, "kinetic_energy": "Zn 55%, Te 45%"}, {"frequency_cm-1": 197, "symmetry": "B2 (∥ b)", "relative_intensity": 42, "raman_active": true, "kinetic_energy": "Zn 71%, Te 28%"}, {"frequency_cm-1": 197, "symmetry": "A1 (∥ c)", "relative_intensity": 0, "raman_active": true, "kinetic_energy": "Zn 68%, Te 32%"}, {"frequency_cm-1": 230, "symmetry": "B1 (∥ a)", "relative_intensity": 86, "raman_active": true, "kinetic_energy": "S 83%, Zn 17%", "motion": "stretches Zn–S"}, {"frequency_cm-1": 279, "symmetry": "A1 (∥ c)", "relative_intensity": 80, "raman_active": true, "kinetic_energy": "S 83%, Zn 16%", "motion": "stretches Zn–S"}, {"frequency_cm-1": 301, "symmetry": "B2 (∥ b)", "relative_intensity": 83, "raman_active": true, "kinetic_energy": "S 80%, Zn 19%", "motion": "stretches Zn–S"}]}, "ground_state": {"method": "r²SCAN+rVV10", "program": "dft", "energy_above_hull_meV_per_atom": 30, "magnetic_order": "none"}, "notes_on_the_results": {"notes": ["The second strongest line, at 230 cm⁻¹, is 86% as strong as the strongest, so a small error could make them change places.", "The Born charges, as means over directions and each element's atoms, are 2.02 for Zn, −1.87 for Te and −2.60 for S."]}, "run_times": {"this_property": ["r²SCAN+rVV10 finite-difference Γ-point phonons with their ground state (10 atoms, 96 k-points): 2.0 min on 16 vCPUs (AMD EPYC).", "r²SCAN DFPT permittivity and Born charges with their ground state (10 atoms, 96 k-points, 432-point k-mesh for the density and further k-points of its own for the field's response): 1.8 min on 16 vCPUs (AMD EPYC).", "Together these used 61 vCPU-minutes."]}}